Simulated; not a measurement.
{"formula": "BaO", "space_group": "Fm-3m", "property": "the elastic constants, and the bulk, shear and Young's moduli, in a hybrid", "method": {"name": "small strains in a hybrid, starting from the crystal as relaxed in HSEsol", "program": "dft", "run_in": "HSEsol", "as_run": ["The DFT code strained the relaxed crystal in HSEsol. Its stresses are corrected for a coarse k-mesh by runs of r²SCAN."], "in_general": "The crystal is strained slightly along each independent direction, in the hybrid that relaxed it and its own magnetic order. Each cell's atoms are relaxed on a coarse k-mesh, and r²SCAN's change of stress on a fine one corrects for that, except in a magnetic or correlated insulator, or where a strain nearly closes r²SCAN's gap. The moduli are Hill's means at 0 K. The DFT code relaxes the crystal and each strained cell's atoms, and gives the stresses. Our own scripts combine them and fit the constants."}, "notes": ["The DFT code strained the relaxed crystal in HSEsol. Its stresses are corrected for a coarse k-mesh by runs of r²SCAN."], "structure": {"cell": {"a": 5.474}, "sites": [["Ba", "4a", 0, 0, 0], ["O", "4b", 0.5, 0.5, 0.5]], "relaxed_in": "HSEsol", "starting_structure": "a measured one from the Crystallography Open Database"}, "values": {"bulk_modulus_in_GPa": 83, "shear_modulus_in_GPa": 39, "Young's_modulus_in_GPa": 102}, "notes_on_the_results": {"notes": ["Elastic constants in GPa (atoms relaxed under strains of about 1%): C₁₁ = 142, C₁₂ = 52.7, C₄₄ = 36.4.", "A polycrystal, by Hill's mean: bulk modulus 82.5 GPa, shear modulus 39.5 GPa, Young's modulus 102 GPa, Poisson's ratio 0.29.", "Held at the hybrid's lattice and not its own, and with its atoms relaxed, r²SCAN gives a bulk modulus of 89.9 GPa and a shear modulus of 39.6 GPa."]}, "run_times": {"this_calculation": ["r²SCAN relaxation in a fixed cell for the elastic constants, 3 runs (2 atoms, 432 k-points, 1 step): 3 to 6 s each on 4 vCPUs (AMD EPYC), summing to 14 s.", "HSEsol relaxation in a fixed cell for the elastic constants, 2 runs (2 atoms, 5×5×5 k-mesh, 1 step): 5 to 6 s each on 16 vCPUs (AMD EPYC).", "r²SCAN single point for the elastic constants, 4 runs (2 atoms): from 2 s (5×5×5 k-mesh) to 3 s (432 k-points) on 4 vCPUs (AMD EPYC), summing to 10 s.", "Together these used 4.5 vCPU-minutes."]}}